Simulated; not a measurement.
{"formula": "Cu2BeSiSe4", "space_group": "I-42m", "property": "point defect", "of": {"defect": "N on Se's site"}, "method": {"name": "HSE06 supercell at one k-point, with the atoms held where r²SCAN left them after a search in PBEsol, and corrected for its size", "program": "VASP 6.6.1, with our DFT code for the band gap and the permittivities, and pydefect 0.10.1 for the correction"}, "notes": ["Charges from +1 to −1 were calculated, in a supercell of 48 atoms whose images lie 10.1 Å apart. There, at one mean-value k-point, away from Γ, VASP relaxed eight defect structures with PBEsol, and then, with r²SCAN, the best at each charge that the defect held. A relaxation stops, often at its first step in the second functional, once it is predicted to gain under 4 meV more in the first or 8 meV in the second, and that gain is counted. One that runs out of steps may have up to 50 meV left. The size correction (after Kumagai and Oba) uses a static permittivity of 9.5 to 10.0 by axis.", "Only the nearest neighbours are listed, so longer bonds may be left out.", "A shallow level's depth isn't the hybrid's own, since the model takes its mass and permittivity from the study in r²SCAN.", "The remaining notes are on the crystal's structure and ground state.", "Another structure of this formula, one from our own calculations in space group I-4, lies 34 meV per atom below the crystal.", "r²SCAN puts Cu's and Ag's filled d levels too high, so such a compound's gap is typically 0.6 to 1.1 eV too narrow, and can close."], "caution": "Some of these results are doubtful; see the notes after them.", "values": {"host_band_gap_eV": 1.7, "stable_charges": [0, -1], "transition_levels": [{"charges": "0/-1", "above_valence_band_eV": 0.08, "below_conduction_band_eV": 1.62, "kind": "shallow acceptor"}]}, "structure": {"cell": {"a": 5.312, "c": 11.176}, "sites": [["Cu", "4d", 0, 0.5, 0.25], ["Be", "2a", 0, 0, 0], ["Si", "2b", 0, 0, 0.5], ["Se", "8i", 0.247, 0.247, 0.1187]], "relaxed_in": "r²SCAN", "starting_structure": "a calculated one, made by putting other elements into a structure from the Materials Project or the Crystallography Open Database and relaxing it with the learned potential PET-OMat"}, "ground_state": {"method": "r²SCAN", "program": "our DFT code", "energy_above_hull_meV_per_atom": 37, "magnetic_order": "none"}, "notes_on_the_results": {"notes": ["VASP then ran HSE06 on two of the defect's structures and on the perfect cell, with the atoms held. Those are the states that were stable in r²SCAN or might become so, and the hybrid hasn't tested any other charge. The valence-band top is the perfect cell's highest level, moved by r²SCAN's step from its k-point to the true top, and the gap of 1.7 eV is HSE06's by our DFT code.", "As the Fermi level rises through the gap, the defect's charge goes from 0 to −1. (0/−1) is shallow: no deeper state of its hole was found, and a hydrogen-like model with a calculated band mass of 0.59 free-electron masses binds it by roughly 0.083 eV. No positive state was found to be stable in the gap.", "Counting from the valence-band top, the study from r²SCAN's energies, in the same gap, has (0/−1) shallow, about 0.083 eV from the valence-band top by a hydrogen-like model.", "At a charge of −1, it has 1 Be at 1.65 Å, 1 Si at 1.70 Å and 2 Cu at 2.01 Å, where Se had 1 Be at 2.28 Å, 1 Si at 2.32 Å and 2 Cu at 2.38 Å, and lies 0.4 Å off the site.", "In HSE06 some of the charge is in a band at a charge of 0, so that state is left out.", "These further numbers aren't settled. A state at a charge of 0 isn't counted, since some of the charge is in a band. If it is counted, then by HSE06's own states, at 0 and −1, (0/−1) lies 0.19 eV above the valence-band top. The energy of so spread a hole depends on the cell. At its one k-point, the perfect crystal's highest filled level lies 0.11 eV below the valence-band top, and the hole gains up to 0.14 eV by exchange with itself."], "on_the_method": {"known_error": "Only two deep acceptors' levels were checked, which were 0.06 and 0.13 eV deeper than measured."}}, "run_times": {"this_property": ["Our DFT code, r²SCAN single point (8 atoms, 75 k-points): 9 s on 4 vCPUs (AMD EPYC).", "Our DFT code, HSE06 single point with band energies (8 atoms, 5×5×5 k-mesh, bands at 5 k-points): 1.8 min on 16 vCPUs (AMD EPYC).", "Our DFT code, r²SCAN single point with band energies (8 atoms, 147 k-points, bands at 4 k-points): 9 s on 4 vCPUs (AMD EPYC).", "Our DFT code, r²SCAN DFPT Γ-point phonons, permittivity and Born charges with their ground state (8 atoms, 147 k-points, 9×9×9 k-mesh for the density and further k-points of its own for the field's response): 55 s on 16 vCPUs (AMD EPYC).", "pydefect, finite-size charge corrections, 8 runs: 2 s each on 4 vCPUs, summing to 16 s.", "Its runs, timed or not, include those on the perfect crystal, and the semilocal search for the defect's structures."]}}